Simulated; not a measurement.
{"step": "Si3H8* → SiH3SiH2* + SiH3*", "covered_by": "Ni*, 18 in the cell, or 15.6 a nm²", "face": "NiSi₂(111)", "about": "Part of a network of reactions for the thermal atomic layer deposition of NiSi2 on itself. The slab was cut from the crystal at rev-vdW-DF2's lattice (a = 5.437 Å), and is 10.9 Å thick, with its lowest 50% of atoms held and Si outermost. In rev-vdW-DF2 it had the lowest surface energy of 18 endings of 9 low-index faces that aren't polar, each in its smallest cell, at chemical potentials midway between those of the film's equilibria with its two neighbouring solids. In rev-vdW-DF2's tests of this slab with Cl, CO and an adatom, a finer k-mesh than the energies' moved an energy of adsorption by up to 0.02 eV (2.5%), a wider cell (where the site was the same) by 0.009 eV (1.1%), and more held layers by 0.01 eV (1.2%), where the percentages are of those energies' mean size.", "method": "Plane-wave PAW DFT in our DFT code. rev-vdW-DF2 made the structures and vibrations, from starts that learned potentials proposed, and r²SCAN+rVV10, optB88-vdW and RPBE are single points on those structures. optB88-vdW is close kin to rev-vdW-DF2, so their agreement shows little. RPBE has no dispersion, so it binds large fragments too weakly, to the slab and to each other. A star marks what is adsorbed. Energies are electronic, with no zero-point energy unless they say so. PET-MAD ran with D3 dispersion. The slab is Ni36Si72, with its lowest 54 atoms held, in a cell of 1.15 nm² by 30 Å, with a dipole correction. Its k-mesh is 2×2 shifted for structures and 3×3 shifted for energies, which are extrapolated from a Gaussian smearing of 0.2 eV. Each energy had a search for lower electronic states. rev-vdW-DF2's also tested for a magnet, and the other methods have spin only where it found one. But r²SCAN+rVV10, which favours magnets, was tried with spin on this layer in any case. In a bond or a structure the slab's atoms are marked (s) and the layer's (l), and z is from the slab's highest atom under the layer alone. Atoms count as bonded within 1.22 times the sum of their covalent radii plus 0.1 Å, and hollows of different stacking aren't told apart. Wavenumbers are with the slab held still, so by the reduced mass the stretch of a bond to one of its atoms is too low, by up to about half where that atom is much the lighter. The layer is held still too, so the stretch of a heavy atom's bond to one of its light atoms can be several times too low. The layer serves as the surface. Its atoms stay near their places in the lowest arrangement found in which all touch the slab, and none of the slab's moves by over about 1.8 Å. Each energy is taken against that layer alone. Whatever the equation names is added to the whole layer. Whether such a layer would form, or last at a process's temperature, isn't tested here. Each reactant and product is at its lowest found, in a cell of its own with the whole layer.", "the_layer_alone_in_rev-vdW-DF2": {"copies_by_their_bonds": {"Ni to 3 Ni and 4 Si": 9, "Ni to 1 Ni and 3 Si": 9}, "contacts_of_bonding_length_between_copies": {"Ni–Ni": 27}, "it_rebuilds_the_face": "It moves atoms of the slab by up to about 1.4 Å."}, "search": "The learned potential PET-MAD began 18 scans and 40 guesses with the bonds half made, and refined the lowest. Another search began from a low pose of Si3H8* that DFT had relaxed. DFT tried only the lowest few paths, and a lower one may exist. Moves between sites are taken to be faster than the step.", "known_errors": ["Against 15 barriers of small molecules on Ru, Rh, Ir and NiAl, derived from measurements (three are those of functionals that match molecular beams, one of them RPBE), the mean absolute error was 0.41 eV (46% of the mean size) in rev-vdW-DF2, 0.50 (55%) in r²SCAN+rVV10, 0.35 (39%) in optB88-vdW and 0.16 (18%) in RPBE. On average rev-vdW-DF2 put the 7 from the gas 0.56 eV (77%) too low, the 5 splittings on the surface 0.29 eV (31%) too low and the 3 recombinations 0.28 eV (22%) too high. In rev-vdW-DF2, 29 differences between them of over 0.2 eV (0.87 on average) were 58% off, and 86% had the right sign. So rev-vdW-DF2 missed our pass mark (0.2 eV and 25%, with differences under 50% off and 85% right in sign). RPBE met it. Trends between faces are barely tested. No measured case had a halogen, a precursor or a large ligand, or was on Mo or a silicide.", "That check is of clean faces. Among spectators only two values were checked, water's binding among O on Ru and CO's barrier to burning among O on Rh (with 0.44 of a layer, against the measured 0.5), and the mean absolute error was 0.18 eV (20% of the mean size) in rev-vdW-DF2, 0.33 (37%) in r²SCAN+rVV10, 0.18 (21%) in optB88-vdW and 0.27 (30%) in RPBE. These are too few for a pass.", "A lower arrangement may exist. A fragment that is no step's reactant has seldom had such a start.", "Of 161 random states and tops on covered faces, a search twice as long from another seed found one lower by over 0.1 eV for 29 (18%), by 1.12 eV at most, and only a higher one for 25. It found one for 1 of the 2 that had none.", "In 14 random cases with no spin in the narrower cells, VASP's r²SCAN+rVV10 gave the saddles' heights over their two ends within 0.008 eV of this program's on average (1.0% of their mean size), and 0.04 eV at worst."], "outcome": "On the lowest proposed path DFT found no saddle, and its products relaxed straight back to the reactants. The path may rise further, so the barrier is a lower bound for it. The top is no stationary point: DFT relaxed it with its reacting coordinates held where PET-MAD's path was highest, and with springs on any other bond within the adsorbate that was about to part.", "reaction_energy_eV": {"clean": {"rev-vdW-DF2": -1.0, "r²SCAN+rVV10": -1.22, "optB88-vdW": -0.97, "RPBE": -0.93}}, "in_rev-vdW-DF2": {"apart": {"Si3H8*": "Si to 3 Ni and 1 Si; H to 1 Ni (×4); Si to 1 Ni; Si to 2 Ni and 1 Si", "SiH3SiH2*": "Si to 4 Ni; H to 1 Ni (×3); Si to 1 Ni", "SiH3*": "Si to 4 Ni and 3 Si; H to 1 Ni (×3)"}, "along_the_path": {"before": {"eV_against_the_top_on_the_structures_mesh": 0.15, "parting_Si1–Si5_Å": 2.9, "bonded": "Si to 3 Ni and 1 Si; H to 1 Ni (×4); Si to 1 Ni; Si to 2 Ni and 1 Si"}, "top": {"eV_against_the_top_on_the_structures_mesh": 0.0, "parting_Si1–Si5_Å": 4.22, "bonded": "Si to 3 Ni and 1 Si (×2); H to 1 Ni (×4); Si to 4 Ni"}}, "at_the_top": {"bonds_to_the_slab_Å": {"Si1–Ni(l)": [2.33, 2.35, 2.59], "Si1–Si(s)": [2.52], "H2–Ni(l)": [1.61], "H3–Ni(l)": [1.61], "Si5–Ni(l)": [2.28, 2.4, 2.47], "Si5–Si(s)": [2.91], "Si8–Ni(l)": [2.22, 2.3, 2.37, 2.83], "H9–Ni(l)": [1.59], "H11–Ni(l)": [1.52]}, "own_bonds_Å": {"Si1–H2": 1.67, "Si1–H3": 1.67, "Si1–H4": 1.5, "Si5–H6": 1.52, "Si5–H7": 1.51, "Si5–Si8": 2.81, "Si8–H9": 1.69, "Si8–H10": 1.5, "Si8–H11": 1.78}, "bader_charge_e": 0.46, "bader_charges_e": {"Si1": 1.6, "Si5": 1.5, "Si8": 1.63}, "work_function_eV": {"the_layer_alone": 4.96, "with_it": 4.78}, "wavenumbers_cm-1": "145i 92 111 192 202 227 242 261 288 343 348 391 396 418 450 538 558 562 641 701 889 904 1092 1203 1215 1478 1492 1543 1770 1975 2050 2099 2103", "structure_Å": "Si1 0.00 0.00 1.87; H2 1.52 0.62 2.16; H3 0.22 -1.62 2.20; H4 -0.59 0.38 3.19; Si5 -3.96 1.46 1.85; H6 -3.78 0.31 2.83; H7 -4.16 2.63 2.77; Si8 -5.58 -0.83 1.69; H9 -4.20 -1.71 2.11; H10 -6.41 -1.29 2.85; H11 -6.22 0.79 2.06; Si(s) -0.12 0.01 -0.65; Ni(l) -1.99 1.01 0.55; Ni(l) 1.66 1.05 0.61; Ni(l) -0.11 -2.02 0.68; Si(s) -3.92 -0.04 -0.65; Ni(l) -3.94 2.21 -0.50; Ni(l) -5.85 1.10 0.63; Ni(l) -5.96 -1.09 -0.63; Ni(l) -7.77 -2.20 0.53; Ni(l) -4.02 -2.10 0.57"}}, "notes": ["Si3H8* is bound differently on the clean face (no bond to the slab), so the two faces' values are of unlike states.", "Where a top lies below the reactants or the products, the barrier is only the rise to the higher of those."], "doubts": ["Some of these results are doubtful; see the notes after them."], "notes_on_the_results": {"doubts": ["On PET-MAD 40 of 112 starts of Si3H8* broke up, so it may split as it lands. Its state is only the lowest that stayed whole.", "Another path has a saddle in rev-vdW-DF2, at +0.89 eV from this top."]}, "run_times": ["a search for a fragment's layers with the learned potential PET-MAD (135 atoms): 3,081 s on 16 vCPUs (AMD EPYC).", "anneals by molecular dynamics, and relaxations with a learned potential, and not DFT (126 atoms): 50 s on one shared H100.", "relaxations with a learned potential, and not DFT (126 atoms): 1 s on one shared H100.", "rev-vdW-DF2 relaxation of a slab in our DFT code, 3 runs (126 atoms): 127 to 209 s each on 16 vCPUs (AMD EPYC, Intel Xeon).", "rev-vdW-DF2 single point on a slab in our DFT code, with a search for lower electronic states, 4 runs (126 to 137 atoms): 41 to 895 s each on 16 vCPUs (AMD EPYC, Intel Xeon).", "a search for a fragment's poses with the learned potential PET-MAD (137 atoms): 1,425 s on 16 vCPUs (AMD EPYC).", "a search for a step's saddles with the learned potential PET-MAD, 2 runs (137 atoms): 1,923 to 4,113 s each on 16 vCPUs (AMD EPYC, Intel Xeon).", "rev-vdW-DF2 search for a saddle and its ends in our DFT code, with the learned potential PET-MAD choosing the steps, 2 runs (137 atoms): 861 to 2,220 s each on 16 vCPUs (AMD EPYC, Intel Xeon).", "r²SCAN+rVV10 single point on a slab in our DFT code, with a search for lower electronic states, 2 runs (126 to 137 atoms): 277 to 452 s each on 16 vCPUs (AMD EPYC, Intel Xeon).", "optB88-vdW single point on a slab in our DFT code, with a search for lower electronic states, 2 runs (126 to 137 atoms): 94 to 110 s each on 16 vCPUs (Intel Xeon).", "RPBE single point on a slab in our DFT code, with a search for lower electronic states, 2 runs (126 to 137 atoms): 52 to 60 s each on 16 vCPUs (AMD EPYC).", "r²SCAN+rVV10 single point on a slab in our DFT code, with a search for lower electronic states, 2 runs (126 to 137 atoms): 729 to 776 s each on 32 vCPUs (Intel Xeon).", "rev-vdW-DF2 force constants of an adsorbate by finite differences in our DFT code, 2 runs (137 atoms): 593 to 633 s each on 16 vCPUs (AMD EPYC)."]}